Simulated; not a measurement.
{"formula": "Ba3AlHO4", "space_group": "Pnma", "property": "infrared spectrum", "method": {"name": "r²SCAN, from the harmonic vibrations at Γ and the Born charges", "program": "dft", "known_error": "In our tests of r²SCAN on 200 measured infrared and Raman lines of 41 crystals, half of the frequencies were within 1.6% and nine in ten within 7%, soft ones worst, but no intensity was compared with a measurement."}, "notes": ["By symmetry, the optical modes are 16Ag + 11B1g + 16B2g + 11B3g, seen in Raman spectra alone; 15B1u + 10B2u + 15B3u, seen in infrared spectra alone; and 11Au, seen in neither.", "Only a few kinds of bond are examined in naming a mode's motion, so it may also stretch others.", "The lines are at their harmonic, transverse frequencies. Stability away from Γ wasn't calculated. Intensities are areas, averaged over directions and for a mole of the formula as it's written. A relative one has the largest as 100, and is null where symmetry forbids the line. Brackets give the direction of the field that is absorbed. Only the main shares of the kinetic energy are given.", "The remaining notes are on the crystal's structure and ground state.", "The gap in r²SCAN is typically 20 to 30% too narrow, by our tests."], "caution": "Some of these results are doubtful; see the notes after them.", "values": {"infrared_active_lines": 40, "strongest_line_cm-1": 591, "its_intensity_km_per_mol": 1152, "total_intensity_km_per_mol": 8071, "highest_polar_longitudinal_frequency_cm-1": 837, "lines": [{"frequency_cm-1": 60, "symmetry": "B1g", "relative_intensity": null, "raman_active": true, "kinetic_energy": "Ba 100%"}, {"frequency_cm-1": 62, "symmetry": "Au", "relative_intensity": null, "raman_active": false, "kinetic_energy": "Ba 99%"}, {"frequency_cm-1": 67, "symmetry": "Ag", "relative_intensity": null, "raman_active": true, "kinetic_energy": "Ba 99%"}, {"frequency_cm-1": 72, "symmetry": "B3g", "relative_intensity": null, "raman_active": true, "kinetic_energy": "Ba 88%"}, {"frequency_cm-1": 73, "symmetry": "B3g", "relative_intensity": null, "raman_active": true, "kinetic_energy": "Ba 97%"}, {"frequency_cm-1": 74, "symmetry": "Au", "relative_intensity": null, "raman_active": false, "kinetic_energy": "Ba 93%"}, {"frequency_cm-1": 74, "symmetry": "B3u (∥ a)", "relative_intensity": 0, "raman_active": false, "kinetic_energy": "Ba 92%"}, {"frequency_cm-1": 76, "symmetry": "B2u (∥ b)", "relative_intensity": 0, "raman_active": false, "kinetic_energy": "Ba 98%"}, {"frequency_cm-1": 77, "symmetry": "Au", "relative_intensity": null, "raman_active": false, "kinetic_energy": "Ba 94%"}, {"frequency_cm-1": 83, "symmetry": "B1u (∥ c)", "relative_intensity": 0, "raman_active": false, "kinetic_energy": "Ba 100%"}, {"frequency_cm-1": 84, "symmetry": "B2g", "relative_intensity": null, "raman_active": true, "kinetic_energy": "Ba 98%"}, {"frequency_cm-1": 86, "symmetry": "B2u (∥ b)", "relative_intensity": 0, "raman_active": false, "kinetic_energy": "Ba 94%"}, {"frequency_cm-1": 86, "symmetry": "B1g", "relative_intensity": null, "raman_active": true, "kinetic_energy": "Ba 99%"}, {"frequency_cm-1": 86, "symmetry": "B3g", "relative_intensity": null, "raman_active": true, "kinetic_energy": "Ba 84%"}, {"frequency_cm-1": 92, "symmetry": "Ag", "relative_intensity": null, "raman_active": true, "kinetic_energy": "Ba 93%"}, {"frequency_cm-1": 95, "symmetry": "Ag", "relative_intensity": null, "raman_active": true, "kinetic_energy": "Ba 90%"}, {"frequency_cm-1": 95, "symmetry": "B2g", "relative_intensity": null, "raman_active": true, "kinetic_energy": "Ba 95%"}, {"frequency_cm-1": 100, "symmetry": "Au", "relative_intensity": null, "raman_active": false, "kinetic_energy": "Ba 98%"}, {"frequency_cm-1": 100, "symmetry": "B1g", "relative_intensity": null, "raman_active": true, "kinetic_energy": "Ba 83%, O 17%"}, {"frequency_cm-1": 103, "symmetry": "B1u (∥ c)", "relative_intensity": 3, "raman_active": false, "kinetic_energy": "Ba 88%"}, {"frequency_cm-1": 104, "symmetry": "B2u (∥ b)", "relative_intensity": 0, "raman_active": false, "kinetic_energy": "Ba 100%"}, {"frequency_cm-1": 104, "symmetry": "B2g", "relative_intensity": null, "raman_active": true, "kinetic_energy": "Ba 97%"}, {"frequency_cm-1": 106, "symmetry": "B3u (∥ a)", "relative_intensity": 2, "raman_active": false, "kinetic_energy": "Ba 91%"}, {"frequency_cm-1": 108, "symmetry": "Ag", "relative_intensity": null, "raman_active": true, "kinetic_energy": "Ba 90%"}, {"frequency_cm-1": 109, "symmetry": "B1g", "relative_intensity": null, "raman_active": true, "kinetic_energy": "Ba 95%"}, {"frequency_cm-1": 112, "symmetry": "B1u (∥ c)", "relative_intensity": 2, "raman_active": false, "kinetic_energy": "Ba 95%"}, {"frequency_cm-1": 117, "symmetry": "B3u (∥ a)", "relative_intensity": 9, "raman_active": false, "kinetic_energy": "Ba 59%, O 34%"}, {"frequency_cm-1": 118, "symmetry": "Au", "relative_intensity": null, "raman_active": false, "kinetic_energy": "O 94%", "motion": "turns AlO₄ groups"}, {"frequency_cm-1": 118, "symmetry": "Ag", "relative_intensity": null, "raman_active": true, "kinetic_energy": "Ba 82%"}, {"frequency_cm-1": 123, "symmetry": "B2g", "relative_intensity": null, "raman_active": true, "kinetic_energy": "Ba 92%"}, {"frequency_cm-1": 124, "symmetry": "B3g", "relative_intensity": null, "raman_active": true, "kinetic_energy": "Ba 79%, O 18%"}, {"frequency_cm-1": 128, "symmetry": "B1u (∥ c)", "relative_intensity": 3, "raman_active": false, "kinetic_energy": "Ba 86%"}, {"frequency_cm-1": 137, "symmetry": "B2g", "relative_intensity": null, "raman_active": true, "kinetic_energy": "Ba 86%"}, {"frequency_cm-1": 144, "symmetry": "B3g", "relative_intensity": null, "raman_active": true, "kinetic_energy": "O 80%, Ba 19%", "motion": "turns AlO₄ groups"}, {"frequency_cm-1": 144, "symmetry": "B3u (∥ a)", "relative_intensity": 21, "raman_active": false, "kinetic_energy": "Ba 72%, O 22%"}, {"frequency_cm-1": 147, "symmetry": "B1g", "relative_intensity": null, "raman_active": true, "kinetic_energy": "O 90%", "motion": "turns AlO₄ groups"}, {"frequency_cm-1": 150, "symmetry": "Ag", "relative_intensity": null, "raman_active": true, "kinetic_energy": "O 62%, Ba 27%", "motion": "shifts AlO₄ groups"}, {"frequency_cm-1": 155, "symmetry": "B3u (∥ a)", "relative_intensity": 10, "raman_active": false, "kinetic_energy": "Ba 65%, O 29%"}, {"frequency_cm-1": 157, "symmetry": "B2u (∥ b)", "relative_intensity": 1, "raman_active": false, "kinetic_energy": "O 95%", "motion": "turns AlO₄ groups"}, {"frequency_cm-1": 159, "symmetry": "B3g", "relative_intensity": null, "raman_active": true, "kinetic_energy": "O 78%, Ba 20%", "motion": "turns AlO₄ groups"}, {"frequency_cm-1": 162, "symmetry": "B1u (∥ c)", "relative_intensity": 40, "raman_active": false, "kinetic_energy": "O 63%, Ba 30%"}, {"frequency_cm-1": 175, "symmetry": "B2u (∥ b)", "relative_intensity": 39, "raman_active": false, "kinetic_energy": "O 82%"}, {"frequency_cm-1": 175, "symmetry": "B3u (∥ a)", "relative_intensity": 16, "raman_active": false, "kinetic_energy": "O 82%", "motion": "turns AlO₄ groups"}, {"frequency_cm-1": 178, "symmetry": "B2g", "relative_intensity": null, "raman_active": true, "kinetic_energy": "O 85%", "motion": "turns AlO₄ groups"}, {"frequency_cm-1": 180, "symmetry": "Au", "relative_intensity": null, "raman_active": false, "kinetic_energy": "O 86%"}, {"frequency_cm-1": 181, "symmetry": "B3u (∥ a)", "relative_intensity": 15, "raman_active": false, "kinetic_energy": "O 64%, Ba 21%", "motion": "shifts AlO₄ groups"}, {"frequency_cm-1": 186, "symmetry": "B1u (∥ c)", "relative_intensity": 17, "raman_active": false, "kinetic_energy": "O 89%", "motion": "turns AlO₄ groups"}, {"frequency_cm-1": 189, "symmetry": "Ag", "relative_intensity": null, "raman_active": true, "kinetic_energy": "O 71%, Al 20%", "motion": "shifts AlO₄ groups"}, {"frequency_cm-1": 191, "symmetry": "B1g", "relative_intensity": null, "raman_active": true, "kinetic_energy": "O 87%", "motion": "turns AlO₄ groups"}, {"frequency_cm-1": 192, "symmetry": "Ag", "relative_intensity": null, "raman_active": true, "kinetic_energy": "O 90%", "motion": "turns AlO₄ groups"}, {"frequency_cm-1": 195, "symmetry": "B2u (∥ b)", "relative_intensity": 33, "raman_active": false, "kinetic_energy": "O 82%"}, {"frequency_cm-1": 203, "symmetry": "Au", "relative_intensity": null, "raman_active": false, "kinetic_energy": "O 84%"}, {"frequency_cm-1": 206, "symmetry": "B2g", "relative_intensity": null, "raman_active": true, "kinetic_energy": "O 69%, Al 24%", "motion": "shifts AlO₄ groups"}, {"frequency_cm-1": 209, "symmetry": "B3g", "relative_intensity": null, "raman_active": true, "kinetic_energy": "O 72%, Al 16%", "motion": "shifts AlO₄ groups"}, {"frequency_cm-1": 214, "symmetry": "B2g", "relative_intensity": null, "raman_active": true, "kinetic_energy": "O 64%, Al 24%", "motion": "shifts AlO₄ groups"}, {"frequency_cm-1": 217, "symmetry": "B1g", "relative_intensity": null, "raman_active": true, "kinetic_energy": "O 69%, Al 29%", "motion": "shifts AlO₄ groups"}, {"frequency_cm-1": 226, "symmetry": "B1u (∥ c)", "relative_intensity": 0, "raman_active": false, "kinetic_energy": "O 58%, Al 34%", "motion": "shifts AlO₄ groups"}, {"frequency_cm-1": 292, "symmetry": "Ag", "relative_intensity": null, "raman_active": true, "kinetic_energy": "O 98%", "motion": "bends AlO₄ groups"}, {"frequency_cm-1": 294, "symmetry": "B2g", "relative_intensity": null, "raman_active": true, "kinetic_energy": "O 98%", "motion": "bends AlO₄ groups"}, {"frequency_cm-1": 295, "symmetry": "B1u (∥ c)", "relative_intensity": 2, "raman_active": false, "kinetic_energy": "O 96%", "motion": "bends AlO₄ groups"}, {"frequency_cm-1": 299, "symmetry": "B2u (∥ b)", "relative_intensity": 0, "raman_active": false, "kinetic_energy": "O 100%", "motion": "bends AlO₄ groups"}, {"frequency_cm-1": 302, "symmetry": "B1g", "relative_intensity": null, "raman_active": true, "kinetic_energy": "O 98%", "motion": "bends AlO₄ groups"}, {"frequency_cm-1": 321, "symmetry": "Au", "relative_intensity": null, "raman_active": false, "kinetic_energy": "O 96%", "motion": "bends AlO₄ groups"}, {"frequency_cm-1": 330, "symmetry": "B3u (∥ a)", "relative_intensity": 2, "raman_active": false, "kinetic_energy": "O 93%", "motion": "bends AlO₄ groups"}, {"frequency_cm-1": 345, "symmetry": "B3g", "relative_intensity": null, "raman_active": true, "kinetic_energy": "O 92%", "motion": "bends AlO₄ groups"}, {"frequency_cm-1": 392, "symmetry": "Ag", "relative_intensity": null, "raman_active": true, "kinetic_energy": "O 68%, Al 29%", "motion": "bends AlO₄ groups"}, {"frequency_cm-1": 398, "symmetry": "B2g", "relative_intensity": null, "raman_active": true, "kinetic_energy": "O 69%, Al 28%", "motion": "bends AlO₄ groups"}, {"frequency_cm-1": 398, "symmetry": "B1u (∥ c)", "relative_intensity": 28, "raman_active": false, "kinetic_energy": "O 64%, Al 32%", "motion": "bends AlO₄ groups"}, {"frequency_cm-1": 401, "symmetry": "B2u (∥ b)", "relative_intensity": 17, "raman_active": false, "kinetic_energy": "O 70%, Al 28%", "motion": "bends AlO₄ groups"}, {"frequency_cm-1": 406, "symmetry": "B3u (∥ a)", "relative_intensity": 9, "raman_active": false, "kinetic_energy": "O 66%, Al 32%", "motion": "bends AlO₄ groups"}, {"frequency_cm-1": 411, "symmetry": "Au", "relative_intensity": null, "raman_active": false, "kinetic_energy": "O 73%, Al 25%", "motion": "bends AlO₄ groups"}, {"frequency_cm-1": 412, "symmetry": "Ag", "relative_intensity": null, "raman_active": true, "kinetic_energy": "O 66%, Al 33%", "motion": "bends AlO₄ groups"}, {"frequency_cm-1": 423, "symmetry": "B2g", "relative_intensity": null, "raman_active": true, "kinetic_energy": "O 75%, Al 21%", "motion": "bends AlO₄ groups"}, {"frequency_cm-1": 424, "symmetry": "B3u (∥ a)", "relative_intensity": 9, "raman_active": false, "kinetic_energy": "O 64%, Al 34%", "motion": "bends AlO₄ groups"}, {"frequency_cm-1": 425, "symmetry": "B3g", "relative_intensity": null, "raman_active": true, "kinetic_energy": "O 79%, Al 20%", "motion": "bends AlO₄ groups"}, {"frequency_cm-1": 435, "symmetry": "B1g", "relative_intensity": null, "raman_active": true, "kinetic_energy": "O 76%, Al 18%", "motion": "bends AlO₄ groups"}, {"frequency_cm-1": 455, "symmetry": "B1u (∥ c)", "relative_intensity": 0, "raman_active": false, "kinetic_energy": "O 86%", "motion": "bends AlO₄ groups"}, {"frequency_cm-1": 591, "symmetry": "B2u (∥ b)", "relative_intensity": 100, "raman_active": false, "kinetic_energy": "H 99%"}, {"frequency_cm-1": 593, "symmetry": "B3g", "relative_intensity": null, "raman_active": true, "kinetic_energy": "H 99%"}, {"frequency_cm-1": 646, "symmetry": "Ag", "relative_intensity": null, "raman_active": true, "kinetic_energy": "H 81%, O 17%"}, {"frequency_cm-1": 656, "symmetry": "B1u (∥ c)", "relative_intensity": 82, "raman_active": false, "kinetic_energy": "H 64%, O 34%"}, {"frequency_cm-1": 659, "symmetry": "B3u (∥ a)", "relative_intensity": 12, "raman_active": false, "kinetic_energy": "O 52%, H 42%", "motion": "stretches Al–O"}, {"frequency_cm-1": 664, "symmetry": "B2g", "relative_intensity": null, "raman_active": true, "kinetic_energy": "O 70%, Al 18%", "motion": "stretches Al–O"}, {"frequency_cm-1": 676, "symmetry": "Ag", "relative_intensity": null, "raman_active": true, "kinetic_energy": "O 76%", "motion": "stretches Al–O"}, {"frequency_cm-1": 678, "symmetry": "B3u (∥ a)", "relative_intensity": 34, "raman_active": false, "kinetic_energy": "O 62%, H 29%", "motion": "stretches Al–O"}, {"frequency_cm-1": 681, "symmetry": "Au", "relative_intensity": null, "raman_active": false, "kinetic_energy": "H 90%"}, {"frequency_cm-1": 681, "symmetry": "B1g", "relative_intensity": null, "raman_active": true, "kinetic_energy": "H 76%, O 17%"}, {"frequency_cm-1": 685, "symmetry": "Ag", "relative_intensity": null, "raman_active": true, "kinetic_energy": "O 49%, Al 41%", "motion": "stretches Al–O antisymmetrically"}, {"frequency_cm-1": 686, "symmetry": "B1u (∥ c)", "relative_intensity": 4, "raman_active": false, "kinetic_energy": "O 53%, H 32%", "motion": "stretches Al–O"}, {"frequency_cm-1": 687, "symmetry": "B2g", "relative_intensity": null, "raman_active": true, "kinetic_energy": "O 65%, H 26%", "motion": "stretches Al–O"}, {"frequency_cm-1": 689, "symmetry": "B3u (∥ a)", "relative_intensity": 32, "raman_active": false, "kinetic_energy": "O 50%, Al 35%, H 15%", "motion": "stretches Al–O antisymmetrically"}, {"frequency_cm-1": 691, "symmetry": "B1u (∥ c)", "relative_intensity": 21, "raman_active": false, "kinetic_energy": "O 54%, Al 23%, H 23%", "motion": "stretches Al–O"}, {"frequency_cm-1": 693, "symmetry": "B2g", "relative_intensity": null, "raman_active": true, "kinetic_energy": "O 36%, Al 32%, H 32%", "motion": "stretches Al–O antisymmetrically"}, {"frequency_cm-1": 707, "symmetry": "B1u (∥ c)", "relative_intensity": 19, "raman_active": false, "kinetic_energy": "O 54%, Al 45%", "motion": "stretches Al–O antisymmetrically"}, {"frequency_cm-1": 712, "symmetry": "Ag", "relative_intensity": null, "raman_active": true, "kinetic_energy": "O 64%, Al 33%", "motion": "stretches Al–O antisymmetrically"}, {"frequency_cm-1": 725, "symmetry": "B3u (∥ a)", "relative_intensity": 15, "raman_active": false, "kinetic_energy": "O 51%, Al 35%", "motion": "stretches Al–O antisymmetrically"}, {"frequency_cm-1": 737, "symmetry": "Ag", "relative_intensity": null, "raman_active": true, "kinetic_energy": "H 90%"}, {"frequency_cm-1": 748, "symmetry": "B2u (∥ b)", "relative_intensity": 62, "raman_active": false, "kinetic_energy": "O 51%, Al 49%", "motion": "stretches Al–O antisymmetrically"}, {"frequency_cm-1": 751, "symmetry": "Au", "relative_intensity": null, "raman_active": false, "kinetic_energy": "O 47%, Al 47%", "motion": "stretches Al–O antisymmetrically"}, {"frequency_cm-1": 756, "symmetry": "B2g", "relative_intensity": null, "raman_active": true, "kinetic_energy": "H 45%, O 31%, Al 24%"}, {"frequency_cm-1": 756, "symmetry": "B3g", "relative_intensity": null, "raman_active": true, "kinetic_energy": "O 52%, Al 48%", "motion": "stretches Al–O antisymmetrically"}, {"frequency_cm-1": 779, "symmetry": "B1g", "relative_intensity": null, "raman_active": true, "kinetic_energy": "Al 41%, O 41%, H 18%", "motion": "stretches Al–O antisymmetrically"}, {"frequency_cm-1": 782, "symmetry": "B3u (∥ a)", "relative_intensity": 38, "raman_active": false, "kinetic_energy": "H 95%"}, {"frequency_cm-1": 783, "symmetry": "B1u (∥ c)", "relative_intensity": 2, "raman_active": false, "kinetic_energy": "H 76%, O 17%"}, {"frequency_cm-1": 840, "symmetry": "B2g", "relative_intensity": null, "raman_active": true, "kinetic_energy": "H 80%"}]}, "structure": {"cell": {"a": 10.483, "b": 8.173, "c": 7.255}, "sites": [["Ba", "4c", 0.0363, 0.25, 0.0982], ["Ba", "8d", 0.1649, 0.0256, 0.602], ["Al", "4c", 0.396, 0.25, 0.8105], ["O", "4c", 0.2316, 0.25, 0.8703], ["O", "4c", 0.4879, 0.25, 0.0163], ["O", "8d", 0.0725, 0.5659, 0.1944], ["H", "4c", 0.2696, 0.25, 0.3391]], "relaxed_in": "r²SCAN", "starting_structure": "a measured one from the Crystallography Open Database"}, "ground_state": {"method": "r²SCAN", "program": "dft", "energy_above_hull_meV_per_atom": 0, "magnetic_order": "none"}, "notes_on_the_results": {"notes": ["The second strongest line, at 656 cm⁻¹, is 82% as strong as the strongest, so a small error could make them change places.", "The Born charges, as means over directions and each element's atoms, are 2.59 for Ba, 2.33 for Al, −2.26 for O and −1.07 for H."]}, "run_times": {"this_property": ["r²SCAN DFPT Γ-point phonons, permittivity and Born charges with their ground state (36 atoms, 24 k-points, further k-points of its own for the field's response): 1.7 min on 16 vCPUs (AMD EPYC)."]}}